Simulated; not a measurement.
{"formula": "FeOF3", "space_group": "P-1", "property": "relaxed structure and formation energy", "method": {"name": "r²SCAN+U+rVV10 (U = 2.5 eV on Fe)", "program": "dft", "known_error": "On oxides and halides with a U in our tests, it missed measured formation enthalpies by 0.03 eV per atom and volumes by 2% on average; but in 131 F-rich crystals, r²SCAN+rVV10, mostly without a U, made every volume smaller than the measured one, by 6% on average. Its competing phases and elements may have used any of our builds. Put on one zero, their energies agreed within 0.13 meV per atom in nine of ten, but about one magnetic run in fifty ended in another state."}, "notes": ["The hull is built from a list of measured and predicted phases of these elements, in the same method. Most of those were relaxed by a learned potential and then loosely by DFT, which in a few left the potential's cell as it was.", "The energies of the metals with a U, and of O₂, F₂ and Cl₂, each have a shift that is fitted to measured formation enthalpies.", "In our tests on fluorides of Cr and Co, the method favoured the metal's higher valence by about 0.2 eV per metal atom, which bears on the energy above the hull.", "A label such as F1 counts that element's sites, in the structure's order.", "The formation energy is relative to Fe's fitted energy, O₂'s fitted energy and F₂'s fitted energy.", "Our list of phases has no other structure of this formula, so none was compared.", "Its gap is called direct or indirect in the zone of the magnetic cell, which is twice as large as the crystal's primitive cell and folds its bands.", "In our tests on five chlorides and bromides, the gap in r²SCAN with a U was up to 1.5 eV too narrow. We have tested no fluoride, whose gap may be several eV too narrow.", "r²SCAN+U+rVV10 can choose the wrong magnetic order, or give one to a crystal that really has none."], "caution": "Some of these results are doubtful; see the notes after them.", "structure": {"cell": {"a": 3.848, "b": 6.019, "c": 6.687, "alpha": 104.13, "beta": 90.23, "gamma": 90.03}, "sites": [["Fe", "2i", -0.0002, 0.2508, -0.0013], ["O", "2i", 0.496, 0.102, 0.536], ["F", "2i", 0.001, 0.0525, 0.1903], ["F", "2i", 0.0015, 0.5514, 0.1928], ["F", "2i", 0.5001, 0.7487, 0.9981]], "relaxed_in": "r²SCAN+U+rVV10 (U = 2.5 eV on Fe)", "before_relaxation": {"source": "a calculated one from the Alexandria database", "space_group": "P-1", "cell": {"a": 3.904, "b": 6.093, "c": 7.462, "alpha": 103.38, "beta": 91.95, "gamma": 90}, "sites": [["Fe", "2i", 0, 0.2503, 0], ["O", "2i", 0.4956, 0.1028, 0.531], ["F", "2i", 0.01, 0.0493, 0.1736], ["F", "2i", 0.0109, 0.5492, 0.1739], ["F", "2i", 0.4999, 0.7498, 0.999]]}}, "values": {"formation_energy_eV_per_atom": -2.044, "energy_above_hull_meV_per_atom": 64, "band_gap_eV": 1.5, "gap_is_direct": true, "least_direct_gap_eV": 1.5, "density_g_per_cm3": 2.85, "volume_Å3_per_atom": 15.02, "magnetic_order": "antiferromagnetic", "kind_of_order_is_decided_in_this_method": true, "net_moment_μB_per_formula_unit": 0.0, "dimensions_of_bonding": 2, "is_polar": false, "nearest_neighbours_Å": {"O–O": 1.21, "Fe–F": 1.92}, "neighbours": {"Fe": "6 F (2 at 1.92 and 4 at 1.95 Å) [FeF₆ octahedron, angles 78 to 102°]", "O": "1 O at 1.21 Å", "F1": "2 Fe at 1.95 Å (102° apart)", "F2": "2 Fe at 1.95 Å (100° apart)", "F3": "2 Fe at 1.92 Å (179° apart)"}, "shortest_distances_of_other_pairs_Å": {"Fe–Fe": 3.0}, "lowest_mixture_of_other_formulas": [{"formula": "FeF3", "space_group": "R-3c", "share_of_atoms": 0.8, "formation_energy_eV_per_atom": -2.635, "structure_is_from": "the Materials Project"}, {"formula": "O2", "share_of_atoms": 0.2}], "energy_above_that_mixture_meV_per_atom": 64}, "notes_on_the_results": {"notes": ["DFT reaches this structure both by itself and after a learned potential has taken the relaxation's first steps. No distortion of lower symmetry was looked for, except any that an order of spins or orbitals brings, so the crystal may be unstable against one.", "The crystal's structure is within 0.1 Å of space group P2/m.", "Through its 6 F, Fe shares edges with 2 Fe, and corners with 2 Fe (Fe–F–Fe 179°). That count leaves out O.", "The strongest bonds, judged by their lengths, form layers and separate O₂ groups, and the shortest contact between those is O–F at 2.95 Å.", "The crystal holds O₂ or O₃ units that are hardly reduced. They gain from oxygen's fitted energy without having reacted, so it looks more stable than it is.", "Occupations of the d shells' natural orbitals, out of 1 for each spin, with U = 2.5 eV on Fe: Fe, majority 0.99 × 5 and minority 0.21, 0.20, 0.09, 0.08, 0.06."]}, "run_times": {"relaxation_and_ground_state": ["The learned potential PET-OMat, first guess at the structure, which DFT may not use (10 atoms): 10 s on 4 vCPUs (Intel Xeon).", "r²SCAN+U+rVV10 single point, 29 runs (spin-polarised): from 6 s (10 atoms, 128 k-points, light settings) to 18 s (20 atoms, 96 k-points, light settings) on 16 vCPUs (AMD EPYC), summing to 5.5 min.", "r²SCAN+U+rVV10 single point, 2 runs (10 atoms): 14 s (60 k-points, spin-polarised) and 18 s (120 k-points, light settings) on 4 vCPUs (AMD EPYC).", "r²SCAN+U+rVV10 relaxation, 13 runs (spin-polarised): from 11 s (10 atoms, 60 k-points, 2 steps) to 30 s (20 atoms, 144 k-points, 2 steps) on 16 vCPUs (AMD EPYC), summing to 4.2 min.", "r²SCAN+U+rVV10 single point with band energies, 2 runs (20 atoms, 144 k-points, spin-polarised): 24 s (bands at 37 k-points) and 35 s (bands at 125 k-points) on 16 vCPUs (AMD EPYC).", "Together these used 2.9 vCPU-hours."]}}